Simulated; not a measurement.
{"formula": "RbZrVF7", "space_group": "Cmcm", "property": "magnetic ordering temperature, exchange couplings and magnons", "method": {"name": "r²SCAN+U (U = 1 eV on V) fit to collinear orders' energies, with a classical Monte Carlo", "program": "The DFT code and UppASD 6.0.2", "known_error": "On oxides and fluorides with a U it was mostly too low, and came within a quarter of the measured ordering temperature for 7 of 9 in our first test but only 1 of 11 in a second, where it gave 0.1 to 2 times the measured one, and it was far too high for a ferromagnetic iodide."}, "notes": ["These values belong to the calculated collinear order, which may well not be the real one, and another order would have others.", "The couplings are from the energies of collinear orders, with the relaxed crystal held. 15 runs were made, in cells of up to 40 atoms. The k-meshes have 16 to 36 points.", "The model leaves out anisotropy, which can hold a collinear order against a small gain.", "The Curie–Weiss temperature is much rougher than an ordering temperature, and can have the wrong sign where couplings compete.", "A coupling's neighbours are the number of such pairs that an atom of its first site has, on average.", "With the same couplings, quantum spins S would have mean-field and Curie–Weiss temperatures (S + 1)/S times as large as these classical ones.", "With a U the couplings and magnons may still be too strong. Classical spins order too low, which can hide that in the temperature.", "The remaining notes are on the crystal's structure and ground state.", "In our tests on five chlorides and bromides, the gap in r²SCAN with a U was up to 1.5 eV too narrow. We have tested no fluoride, whose gap may be several eV too narrow.", "r²SCAN+U can choose the wrong magnetic order, or give one to a crystal that really has none."], "caution": "Some of these results are doubtful; see the notes after them.", "values": {"neel_temperature_K": null, "mean_field_temperature_K": null, "curie_weiss_temperature_K": -5.5, "model_keeps_the_order": false, "magnon_bandwidth_meV": null, "mean_spins_with_what_they_induce_μB": {"V": 3.0}, "chief_couplings": [{"pair": "V–V", "distance_Å": 5.48, "neighbours": 4, "spins": "opposed", "J_meV": -0.08}, {"pair": "V–V", "distance_Å": 5.79, "neighbours": 2, "spins": "opposed", "J_meV": -0.39}, {"pair": "V–V", "distance_Å": 6.51, "neighbours": 4, "spins": "parallel", "J_meV": -0.05}, {"pair": "V–V", "distance_Å": 6.59, "neighbours": 2, "spins": "parallel", "J_meV": -0.02}, {"pair": "V–V", "distance_Å": 8.2, "neighbours": 2, "spins": "parallel", "J_meV": -0.05}]}, "structure": {"cell": {"a": 6.589, "b": 11.235, "c": 8.202}, "sites": [["Rb", "4a", 0, 0, 0], ["Zr", "4c", 0, 0.3153, 0.25], ["V", "4c", 0, 0.6819, 0.25], ["F", "4c", 0, 0.499, 0.25], ["F", "8f", 0, 0.3103, 0.4975], ["F", "8g", 0.184, 0.1611, 0.25], ["F", "8g", 0.1982, 0.8642, 0.25]], "relaxed_in": "r²SCAN+U (U = 1 eV on V)", "starting_structure": "a calculated one from the Open Quantum Materials Database"}, "ground_state": {"method": "r²SCAN+U", "program": "dft", "energy_above_hull_meV_per_atom": 23, "magnetic_order": "antiferromagnetic"}, "notes_on_the_results": {"notes": ["They are fitted to E = −Σ J e·e over pairs of unit vectors, so a positive J favours parallel spins. There are 6 couplings, out to 8.2 Å, which take in those of longer bonds. Of the couplings, 1 is too small to tell from none, and taken as none. The fit misses the energies by 0.00 meV per spin, where those energies span 1.1 meV per spin.", "All of one atom's couplings add up to: V +0.74 meV. In such a sum each counts as positive where it favours this order. In the model, parallel spins lie 1.1 meV per spin above this order, with the structure held.", "Cooled in UppASD, the model ends in a spiral or canted state, 0.01 meV per spin below this order. That gain is 2.7% of the cooled state's energy. In that state the V–V pairs at 5.48 Å that are opposed in this order have a mean cosine of −0.57, and the V–V pairs at 6.51 Å that are parallel in this order have a mean cosine of +0.57.", "In a classical Monte Carlo (UppASD) the cooled state orders at 0.82 K, against 2.9 K in mean field. Since that state isn't the collinear order that was calculated, neither of its temperatures is given as a value.", "The remaining notes are on the crystal's structure and ground state.", "Another structure of this formula, one built by analogy with a form of KZrVF₇, in space group Pnna, lies 20 meV per atom below the crystal."]}, "run_times": {"this_property": ["r²SCAN+U single point, 2 runs (20 atoms, 36 k-points, spin-polarised): 20 to 26 s each on 4 vCPUs (AMD EPYC).", "r²SCAN+U single point, 13 runs (40 atoms, spin-polarised): from 17 s (24 k-points) to 44 s (18 k-points) on 16 vCPUs (Intel Xeon), summing to 5.8 min.", "UppASD, classical Heisenberg Monte Carlo temperature scan with the model's ground state (2 spins and 14 couplings per cell, supercells of some thousands of spins): 29 s on 16 vCPUs (Intel Xeon).", "Together these used 1.7 vCPU-hours."]}}